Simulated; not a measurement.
{"formula": "MgSiP2", "space_group": "I-42d", "property": "the gap and the moments in a hybrid functional", "method": {"name": "a hybrid functional, starting from the crystal as relaxed in r²SCAN", "program": "dft", "settings": {"hybrid": "B3LYP"}, "run_in": "B3LYP", "as_run": ["The DFT code calculated the crystal as relaxed in r²SCAN, with no atom moved, in B3LYP, which has 20% exact exchange at every range, with parameters fitted to molecules."], "in_general": "Bands and any moments are made self-consistent in the hybrid from the ground state's magnetic order, with atoms held and without spin–orbit coupling. The less a crystal screens, the more exact exchange it needs. In our tests against 125 nonmagnetic solids' measured gaps, HSE06 was mostly nearer where PBE0 gave under 5 eV, which averaged 0.5 too wide. PBE0 was nearer above. Beyond 6.5 eV both fell short. The DFT code gives the levels and the moments, and our own scripts find the band edges among them."}, "notes": ["The DFT code calculated the crystal as relaxed in r²SCAN, with no atom moved, in B3LYP, which has 20% exact exchange at every range, with parameters fitted to molecules."], "values": {"band_gap_by_B3LYP_in_eV": 2.64}, "structure": {"cell": {"a": 5.721, "c": 10.195}, "sites": [["Mg", "4a", 0, 0, 0], ["Si", "4b", 0, 0, 0.5], ["P", "8d", 0.2927, 0.25, 0.125]], "relaxed_in": "r²SCAN", "starting_structure": "a calculated one from the Open Quantum Materials Database"}, "notes_on_the_results": {"notes": ["Band gap (B3LYP): 2.64 eV, direct, at Γ. r²SCAN's own gap is 1.62 eV, and direct."]}, "run_times": {"this_calculation": ["B3LYP single point with band energies (8 atoms, 75 k-points, bands at 3 k-points): 23 s on 16 vCPUs (AMD EPYC)."]}}